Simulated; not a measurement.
{"step": "CH3OH* → CH3O* + H*", "face": "η₂-CuAl(001)", "about": "Part of a network of reactions for the thermal atomic layer deposition of CuAl on itself. The slab was cut from the crystal at rev-vdW-DF2's lattice (a = 12.064, b = 4.085, c = 6.914 Å), and is 11.3 Å thick, with its lowest 70% of atoms held and Al and Cu outermost. That cell is monoclinic, with β = 124.9°. In rev-vdW-DF2 it had the lowest surface energy of 43 endings of 6 low-index faces that aren't polar, each in its smallest cell, at chemical potentials midway between those of the film's equilibria with its two neighbouring solids. In rev-vdW-DF2's tests of this slab with Cl, CO and an adatom, a finer k-mesh than the energies' moved an energy of adsorption by up to 0.02 eV (1.6%), a wider cell (where the site was the same) by 0.01 eV (1.1%), and more held layers by 0.05 eV (3.6%), where the percentages are of those energies' mean size. The film is taken to be this form of the crystal, though it may grow in another, or be amorphous.", "method": "Plane-wave PAW DFT in our DFT code. rev-vdW-DF2 made the structures and vibrations, from starts that learned potentials proposed, and r²SCAN+rVV10, optB88-vdW and RPBE are single points on those structures. optB88-vdW is close kin to rev-vdW-DF2, so their agreement shows little, and RPBE has no dispersion, so it binds large fragments too weakly. A star marks what is adsorbed. Each fragment is alone in its cell on a clean face, where a film that grows is crowded and rough. Energies are electronic, with no zero-point energy unless they say so. The slab is Al60Cu55, with its lowest 80 atoms held, in a cell of 1.23 nm² by 27.5 Å, with a dipole correction. Its k-mesh is 2×2 shifted for structures and 3×3 shifted for energies, which are extrapolated from a Gaussian smearing of 0.2 eV. Each energy had a search for lower electronic states. rev-vdW-DF2's also tested for a magnet, and the other methods have spin only where it found one. Wavenumbers are with the slab held still, so by the reduced mass the stretch of a bond to one of its atoms is too low, by up to about half where that atom is much the lighter. Reactants and products are each at their lowest found, and apart, from runs that aren't among those timed here. Free molecules and solids were relaxed in rev-vdW-DF2 too, in cells and meshes of their own, and each method has one cutoff for them and the slab. Atoms count as bonded within 1.22 times the sum of their covalent radii plus 0.1 Å, and hollows of different stacking aren't told apart.", "search": "The learned potential PET-MAD began 18 scans and 40 guesses with the bonds half made, and refined the lowest, which it also tried at 24 other places. Another learned potential climbed from 32 copies of the lowest tops. DFT tried 3 of the lowest paths, and a lower one may exist. Moves between sites and conformers are taken to be faster than the step. One calculator jumped between all these structures, which is the likely cause of any warning on its trajectory's energy.", "known_errors": ["Against 15 barriers of small molecules on Ru, Rh, Ir and NiAl, derived from measurements (three are those of functionals that match molecular beams, one of them RPBE), the mean absolute error was 0.41 eV (46% of the mean size) in rev-vdW-DF2, 0.50 (55%) in r²SCAN+rVV10, 0.35 (39%) in optB88-vdW and 0.16 (18%) in RPBE. On average rev-vdW-DF2 put the 7 from the gas 0.56 eV (77%) too low, the 5 splittings on the surface 0.29 eV (31%) too low and the 3 recombinations 0.28 eV (22%) too high. In rev-vdW-DF2, 29 differences between them of over 0.2 eV (0.87 on average) were 58% off, and 86% had the right sign. So rev-vdW-DF2 missed our pass mark (0.2 eV and 25%, with differences under 50% off and 85% right in sign). RPBE met it. Trends between faces are barely tested. No measured case had a halogen, a precursor or a large ligand, or was on Mo or a silicide.", "A random 162 steps were searched again on PET-MAD alone, about three times as hard and from another seed. In rev-vdW-DF2 its top was over 0.1 eV lower (about 14% of a typical barrier) in 24, and that much higher in 11. Only 10 of the lower ones were converged saddles that lead to the products, and those were at most 0.5 eV lower.", "As a test of the program alone, VASP made r²SCAN+rVV10 single points on the same structures for 1099 steps of smaller fragments without spin. Its barriers differed from our DFT code's by a mean 0.004 eV (0.6% of their mean size), and by at most 0.03."], "outcome": "The top is a saddle that was converged on DFT's forces, with a negative curvature along its mode. DFT relaxations from its two sides gave the structures before and after it. Those could stop at 0.05 eV/Å, so either may be a shelf and no true minimum.", "top_above_the_reactants_eV": {"rev-vdW-DF2": 0.43, "r²SCAN+rVV10": 0.63, "optB88-vdW": 0.36, "RPBE": 0.53, "range": "0.27 eV, 55% of their mean size (0.27 eV without RPBE)"}, "top_above_the_free_molecule_eV": {"rev-vdW-DF2": -0.55, "r²SCAN+rVV10": -0.47, "optB88-vdW": -0.66, "RPBE": 0.08, "range": "0.74 eV, 168% of their mean size (0.19 eV without RPBE)", "signs": "differ, but only by RPBE's"}, "reaction_energy_eV": {"rev-vdW-DF2": -0.8, "r²SCAN+rVV10": -0.65, "optB88-vdW": -0.97, "RPBE": -0.72, "range": "0.32 eV, 41% of their mean size (0.32 eV without RPBE)", "signs": "agree"}, "rates": {"about": "By transition-state theory, at kT/h over the highest in free energy of the top and the two sides, with no tunnelling, diffusion or count of equivalent paths. Where two fragments meet, a constant is per site, and is to be multiplied by both coverages. The adsorbate's atoms vibrate harmonically on a rigid slab, with imaginary modes and those under 50 cm⁻¹ raised to that, which understates the entropy of what is loosely bound.", "°C": [200, 300, 400], "forward": {"rev-vdW-DF2_zero_point_change_to_the_top_eV": -0.19, "rev-vdW-DF2_prefactor_over_the_top_at_300_°C_per_s": "2.5e+12", "log10_rate_constant_per_s": {"rev-vdW-DF2": [9.9, 10.3, 10.7], "r²SCAN+rVV10": [7.7, 8.6, 9.2], "optB88-vdW": [10.5, 10.9, 11.1], "RPBE": [8.8, 9.4, 9.9], "range": [2.8, 2.3, 1.9], "range_without_RPBE": [2.8, 2.3, 1.9]}}, "backward": {"rev-vdW-DF2_zero_point_change_to_the_top_eV": -0.05, "rev-vdW-DF2_prefactor_over_the_top_at_300_°C_per_s": "8.3e+12", "log10_rate_constant_per_s": {"rev-vdW-DF2": [0.4, 2.6, 4.1], "r²SCAN+rVV10": [-0.2, 2.2, 3.8], "optB88-vdW": [-0.8, 1.6, 3.3], "RPBE": [0.2, 2.4, 4.0], "range": [1.2, 1.0, 0.8], "range_without_RPBE": [1.2, 1.0, 0.8]}}, "from_the_gas": {"about": "Of an ideal gas that is trapped at every collision, and then either leaves or takes this step, on 15 sites a nm².", "collisions_per_site_and_s_at_10_Pa": [14000.0, 13000.0, 12000.0], "log10_chance_per_collision": {"rev-vdW-DF2": [0.0, 0.0, 0.0], "r²SCAN+rVV10": [0.0, 0.0, 0.0], "optB88-vdW": [0.0, 0.0, 0.0], "RPBE": [-3.2, -3.2, -3.1], "range": [3.2, 3.2, 3.1], "range_without_RPBE": [0.0, 0.0, 0.0]}}}, "in_rev-vdW-DF2": {"apart": {"CH3OH*": "O to 1 Al", "CH3O*": "O to 2 Al", "H*": "H to 1 Al"}, "along_the_path": {"before": {"eV_against_the_top_on_the_structures_mesh": -0.44, "parting_O5–H6_Å": 0.99, "bonded": "O to 1 Al"}, "top": {"eV_against_the_top_on_the_structures_mesh": 0.0, "parting_O5–H6_Å": 1.32, "bonded": "O to 1 Al; H to 1 Al"}, "after": {"eV_against_the_top_on_the_structures_mesh": -0.97, "parting_O5–H6_Å": 3.02, "bonded": "O to 1 Al; H to 1 Al"}}, "at_the_top": {"bonds_to_the_slab_Å": {"O5–Al(s)": [1.84], "H6–Al(s)": [1.89]}, "own_bonds_Å": {"C1–H2": 1.1, "C1–H3": 1.1, "C1–H4": 1.1, "C1–O5": 1.43}, "bader_charge_e": -0.83, "bader_charges_e": {"C1": 0.47, "H2": 0.02, "H3": -0.0, "H4": 0.02, "O5": -1.22, "H6": -0.11}, "work_function_eV": {"clean": 4.09, "with_it": 4.0}, "largest_move_of_a_slab_atom_Å": 0.38, "wavenumbers_cm-1": "1296i 85 92 113 193 272 414 740 1003 1021 1131 1155 1413 1424 1443 2897 2959 2996", "structure_Å": "C1 0.00 0.00 2.72; H2 0.14 0.50 3.69; H3 0.97 -0.38 2.36; H4 -0.69 -0.85 2.84; O5 -0.56 0.92 1.78; H6 -1.77 0.51 1.46; Al(s) 0.13 1.43 0.16; Al(s) -3.13 -0.12 0.30"}}, "notes": ["No barrier was sought between the gas and its adsorbed state."], "run_times": ["a search for a fragment's poses with the learned potential PET-MAD (121 atoms): 415 s on 16 vCPUs (Intel Xeon).", "a search for a step's saddles with the learned potential PET-MAD (121 atoms): 714 s on 16 vCPUs (Intel Xeon).", "rev-vdW-DF2 search for a saddle and its ends in our DFT code, with the learned potential PET-MAD choosing the steps (121 atoms): 3,187 s on 16 vCPUs (Intel Xeon).", "rev-vdW-DF2 relaxation of a slab in our DFT code (115 atoms): 109 s on 16 vCPUs (Intel Xeon).", "rev-vdW-DF2 single point on a slab in our DFT code, with a search for lower electronic states, 3 runs (115 to 121 atoms): 61 to 696 s each on 16 vCPUs (AMD EPYC, Intel Xeon).", "r²SCAN+rVV10 single point on a slab in our DFT code, with a search for lower electronic states, 2 runs (115 to 121 atoms): 171 to 724 s each on 16 vCPUs (AMD EPYC, Intel Xeon).", "optB88-vdW single point on a slab in our DFT code, with a search for lower electronic states, 2 runs (115 to 121 atoms): 193 to 266 s each on 16 vCPUs (Intel Xeon).", "RPBE single point on a slab in our DFT code, with a search for lower electronic states, 2 runs (115 to 121 atoms): 43 to 49 s each on 16 vCPUs (AMD EPYC).", "searches for saddles and their ends with a learned potential, and not DFT (121 atoms): 10 s on one shared H100.", "rev-vdW-DF2 force constants of an adsorbate by finite differences in our DFT code (121 atoms): 785 s on 16 vCPUs (AMD EPYC)."]}